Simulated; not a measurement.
{"formula": "RhPdZn2", "space_group": "P4/mmm", "property": "optical response and colour of a metal", "method": {"name": "r²SCAN", "program": "dft", "known_error": "In our tests on 21 metals, its reflectance near 633 nm missed the measured one by 4 percentage points in the median, but by 19 to 28 in copper, TiN and AuAl₂, and in an earlier test by 38 in VN."}, "notes": ["The spectrum is that of independent particles, without local fields or spin–orbit coupling. The free electrons' damping isn't calculated, but taken as 0.1 eV. The transitions between bands are smeared by 0.1 eV, and their lifetimes, which would smooth peaks and dips, are left out.", "A reflectance is a flat surface's at normal incidence, and the colour is that of its mirror reflection in daylight. They and ε are means over polarisations. The film is free-standing and has that mean ε, and the sunlight is AM1.5G. The sphere is far smaller than the wavelength, and a value for a range is a mean over photon energy.", "The lowest plasmon is taken as the first energy at which ε₁ rises through zero with an ε₂ under 2, or under 5 if that zero is sharp. The strongest peak of energy loss can lie far higher. Over 8 eV ε₁ often grazes zero, so the plasmon can be many eV wide, and another zero could have counted. Its energy hasn't been tested against measurement."], "values": {"unscreened_plasma_energy_of_free_electrons_eV": 5.57, "least_unscreened_plasma_energy_over_polarisations_eV": 5.32, "polarisation_of_plasmon_and_onset": "none, as they are those of the mean ε", "lowest_plasmon_eV": 18.41, "interband_onset_eV": null, "reflectance_percent": {"450 nm": 52, "550 nm": 53, "633 nm": 59, "650 nm": 60}, "permittivity_at_633_nm": {"ε1": -4.5, "ε2": 19}, "interband_ε2": {"0.5 eV": 15, "0.75 eV": 18, "1 eV": 19, "1.25 eV": 21, "1.5 eV": 24, "2 eV": 18, "3 eV": 11, "5 eV": 5.0}, "plasmonic_quality_−ε1/ε2_at_633_nm": 0.23, "colour_CIELAB": {"L*": 79, "a*": 3, "b*": 3, "C*": 4}, "sunlight_absorbed_by_an_opaque_piece_percent": 41, "daylight_through_a_10_nm_film_percent": 27, "width_of_hyperbolic_range_eV": 0.0, "absorption_of_a_small_sphere_in_water_um2_per_um3": {"400 to 700 nm": 18, "700 to 1350 nm": 6.0}, "mean_interband_ε2_from_800_to_2500_nm": 20}, "structure": {"cell": {"a": 4.225, "c": 3.034}, "sites": [["Rh", "1a", 0, 0, 0], ["Pd", "1c", 0.5, 0.5, 0], ["Zn", "2e", 0, 0.5, 0.5]], "relaxed_in": "r²SCAN", "starting_structure": "a calculated one from the Open Quantum Materials Database"}, "ground_state": {"method": "r²SCAN", "program": "dft", "energy_above_hull_meV_per_atom": 0, "magnetic_order": "none"}, "notes_on_the_results": {"notes": ["The free electrons' plasma energy is 5.57 eV (5.7 across c and 5.3 along c). The mean ε₁ first rises through zero at 1.26 eV, but with an ε₂ of 23 that is too damped to count as a plasmon. The lowest zero that is sharp, or has little loss, is the plasmon at 18.41 eV.", "Up to 8 eV, the mean ε₂ of the transitions between bands has local peaks of 24 at 1.6 eV and 8.0 at 5.5 eV. It is already over 1 at 0.3 eV, the lowest energy that is looked at, so no onset is given. A clear window, in which it stays under 1 just above the plasmon, is looked for only where the plasmon lies under 5 eV.", "At 633 nm, by axis, ε is −7.2 + 17i across c and 0.89 + 24i along c. Depending on the polarisation, it reflects 61% across c and 56% along c, a contrast of 5 points.", "Between 0.5 and 5 eV, a small sphere of it in water absorbs with its most prominent peak at 4.44 eV, where its cross-section for each volume is 67 μm² per μm³ and ε is −0.85 + 5.1i for the polarisation that absorbs most. The sphere's plasmon needs ε₁ near −3.5 and a small ε₂.", "From 1.41 eV to 2.00 eV, ε₁ is negative for one polarisation and positive for another, and that is the widest of several such stretches. But to count as hyperbolic it has to be larger in size than ε₂ in both, and no such range is 0.05 eV wide. Within that stretch it comes nearest at 1.62 eV, where ε is −2.8 + 25i across c and 2.6 + 24i along c."]}, "run_times": {"this_property": ["r²SCAN single point with independent-particle optics (4 atoms, 1,000 k-points, 28 empty bands): 5.1 min on 4 vCPUs (AMD EPYC)."]}}